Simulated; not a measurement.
{"formula": "Mg2In5Bi", "space_group": "Pbam", "property": "electric field gradients and quadrupole couplings", "method": {"name": "r²SCAN", "program": "dft", "known_error": "In our tests on 74 crystals, 83 quadrupole couplings of various elements lay typically 10% from the measured ones, and within 25% four times in five, though small ones can be far off."}, "notes": ["The gradients are for atoms at rest. Vzz is the tensor's principal value of largest size. A coupling is the size of eQVzz/h, for the isotope's tabulated quadrupole moment Q (Stone, IAEA, INDC(NDS)-0833, 2021, and for Bi arXiv:2503.19488). A site's number counts its element's sites in the structure's order. The gradients are calculated with harder PAW data than usual, which can change the gradients at elements other than Bi by about a tenth.", "Spin–orbit coupling is left out, which can move the gradients at and beside In and Bi. In our tests it moved some heavy elements' by next to nothing, and Bi's in Bi₂Se₃ by over half."], "caution": "Some of these results are doubtful; see the notes after them.", "structure": {"cell": {"a": 6.785, "b": 13.246, "c": 4.525}, "sites": [["Mg", "4g", 0.2288, 0.3773, 0], ["In", "2b", 0, 0, 0.5], ["In", "4g", 0.2125, 0.1336, 0], ["In", "4h", 0.0415, 0.7515, 0.5], ["Bi", "2d", 0, 0.5, 0.5]], "relaxed_in": "r²SCAN", "starting_structure": "a calculated one from the Alexandria database"}, "values": {"sites": {"Mg": {"Vzz_1e21_V_per_m2": 0.29, "asymmetry": 0.17, "isotope": "25Mg", "quadrupole_coupling_size_MHz": 1.38, "highest_NQR_line_MHz": 0.411}, "In1": {"Vzz_1e21_V_per_m2": 4.61, "asymmetry": 0.4, "isotope": "115In", "quadrupole_coupling_size_MHz": 86.0, "highest_NQR_line_MHz": 14.1}, "In2": {"Vzz_1e21_V_per_m2": -3.29, "asymmetry": 0.33, "isotope": "115In", "quadrupole_coupling_size_MHz": 61.3, "highest_NQR_line_MHz": 10.1}, "In3": {"Vzz_1e21_V_per_m2": -3.16, "asymmetry": 0.94, "isotope": "115In", "quadrupole_coupling_size_MHz": 59.1, "highest_NQR_line_MHz": 9.11}, "Bi": {"Vzz_1e21_V_per_m2": 37.4, "asymmetry": 0.4, "Vzz_axis": "at 88° to its shortest bond (to Mg)", "isotope": "209Bi", "quadrupole_coupling_size_MHz": 381, "highest_NQR_line_MHz": 62.7}}}, "ground_state": {"method": "r²SCAN", "program": "dft", "energy_above_hull_meV_per_atom": 86, "magnetic_order": "none"}, "notes_on_the_results": {"notes": ["By Löwdin's projections, Bi's p orbital along the axis of Vzz holds 0.95 electrons, and the two across it 1.26 each on average. These counts move charge from anions to cations, so they compare only between sites with like neighbours, and to about 0.03 electron. In our tests such counts followed large changes of a gradient, but not always those of about 10%.", "At Mg, In1, In2 and In3, a coarser mesh of k-points may change the gradient by up to a quarter, or by 0.04 × 10²¹ V/m² where it is small.", "Where the asymmetry is near 1, Vzz's sign and axis say little."]}, "run_times": {"this_property": ["r²SCAN single point with electric field gradients, 2 runs (16 atoms, 800 eV cutoff): 48 s (216 k-points) and 2.0 min (480 k-points) on 16 vCPUs (Intel Xeon).", "r²SCAN single point (16 atoms, 216 k-points): 23 s on 16 vCPUs (Intel Xeon).", "Together these used 51 vCPU-minutes."]}}